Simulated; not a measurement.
{"fragment": "SiH2", "formula": "SiH2", "face": "PtSi(011)", "about": "Part of a network of reactions for the thermal atomic layer deposition of PtSi on itself. The slab was cut from the crystal at rev-vdW-DF2's lattice (a = 5.657, b = 3.626, c = 5.967 Å), and is 8.2 Å thick, with its lowest 50% of atoms held and Si outermost. In rev-vdW-DF2 it had the lowest surface energy of 37 endings of 9 low-index faces that aren't polar, each in its smallest cell, at chemical potentials midway between those of the film's equilibria with its two neighbouring solids. In rev-vdW-DF2's tests of this slab with Cl, CO and an adatom, a finer k-mesh than the energies' moved an energy of adsorption by up to 0.02 eV (1.4%), and more held layers by 0.11 eV (9.7%), where the percentages are of those energies' mean size.", "method": "Plane-wave PAW DFT. rev-vdW-DF2 made the structures and vibrations, from starts that learned potentials proposed, and r²SCAN+rVV10, optB88-vdW and RPBE are single points on those structures. optB88-vdW is close kin to rev-vdW-DF2, so their agreement shows little, and RPBE has no dispersion, so it binds large fragments too weakly. A star marks what is adsorbed. Each fragment is alone in its cell on a clean face, where a film that grows is crowded and rough. Energies are electronic, with no zero-point energy unless they say so. The slab is Pt48Si48, with its lowest 48 atoms held, in a cell of 1.58 nm² by 25 Å, with a dipole correction. Its k-mesh is 2×2 shifted for structures and 2×2 shifted for energies, which are extrapolated from a Gaussian smearing of 0.2 eV. Each energy had a search for lower electronic states. rev-vdW-DF2's also tested for a magnet, and the other methods have spin only where it found one. Free molecules and solids were relaxed in rev-vdW-DF2 too, in cells and meshes of their own, and each method has one cutoff for them and the slab. Atoms count as bonded within 1.22 times the sum of their covalent radii plus 0.1 Å, and hollows of different stacking aren't told apart. Wavenumbers are with the slab held still, so by the reduced mass the stretch of a bond to one of its atoms is too low, by up to about half where that atom is much the lighter.", "search": "The learned potential PET-MAD relaxed 32 starts, which were made by docking it at random sites. It then tried 16 changes to the lowest. Another learned potential relaxed 96 more starts. DFT relaxed 4 of the proposed structures.", "known_errors": ["Against 9 binding energies of H, O and small molecules on Ru, Rh and Ir, derived from measurements, the mean absolute error was 0.33 eV (29% of the mean size) in rev-vdW-DF2, 0.49 (43%) in r²SCAN+rVV10, 0.33 (29%) in optB88-vdW and 0.29 (25%) in RPBE. In rev-vdW-DF2, all of them were too strong. RPBE's error is mostly that of NH₃ and two alkanes, which it binds too weakly or not at all. In rev-vdW-DF2, 7 differences between them of over 0.2 eV (0.61 on average) were 25% off, and 100% had the right sign. So rev-vdW-DF2 missed our pass mark (0.2 eV and 25%, with differences under 50% off and 85% right in sign). Trends between faces are barely tested. No measured case had a halogen, a precursor or a large ligand, or was on Mo or a compound.", "A random 75 early fragments were searched again, about three times as hard and from another seed. In rev-vdW-DF2 that found a state over 0.1 eV lower (3% of a mean formation energy) in 6 of them, by at most 0.8 eV. The larger ones among them had had about 50 to 65 starts on PET-MAD, where later ones have 112."], "formation_energy_eV": {"reaction": "SiH4(g) → SiH2* + H2(g)", "rev-vdW-DF2": -0.54, "r²SCAN+rVV10": -0.64, "optB88-vdW": -0.48, "RPBE": -0.11, "range": "0.53 eV, 120% of their mean size (0.16 eV without RPBE)", "signs": "agree"}, "in_rev-vdW-DF2": {"bonded": "Si to 1 Pt and 1 Si", "bonds_to_the_slab_Å": {"Si1–Si(s)": [2.31], "Si1–Pt(s)": [2.44]}, "own_bonds_Å": {"Si1–H2": 1.49, "Si1–H3": 1.49}, "bader_charge_e": 0.43, "bader_charges_e": {"Si1": 1.7, "H2": -0.63, "H3": -0.64}, "work_function_eV": {"clean": 5.07, "with_it": 4.92}, "d_band_centre_of_the_bonded_atoms_when_clean_eV": -3.27, "largest_move_of_a_slab_atom_Å": 0.15, "wavenumbers_cm-1": "105 210 334 434 501 556 879 2125 2161", "poses_and_their_eV_above_it_on_the_structures_mesh": [["Si to 1 Pt and 1 Si", 0.0], ["Si to 2 Pt and 1 Si", 0.02], ["Si to 1 Pt and 1 Si", 0.02], ["Si to 2 Si", 0.15]], "structure_Å": "Si1 0.00 0.00 1.26; H2 -0.12 1.08 2.29; H3 0.80 -1.15 1.78; Pt(s) 0.26 0.79 -1.03; Si(s) -1.89 -0.45 0.03"}, "run_times": ["a search for a fragment's poses with the learned potential PET-MAD (99 atoms): 85 s on 16 vCPUs (AMD EPYC).", "relaxations with a learned potential, and not DFT (99 atoms): 15 s on one shared H100.", "rev-vdW-DF2 relaxation of a slab, 5 runs (96 to 99 atoms): 43 to 108 s each on 16 vCPUs (AMD EPYC, Intel Xeon).", "rev-vdW-DF2 single point on a slab, with a search for lower electronic states, 4 runs (96 to 99 atoms): 25 to 661 s each on 16 vCPUs (AMD EPYC, Intel Xeon).", "r²SCAN+rVV10 single point on a slab, with a search for lower electronic states, 2 runs (96 to 99 atoms): 124 to 137 s each on 16 vCPUs (AMD EPYC).", "optB88-vdW single point on a slab, with a search for lower electronic states, 2 runs (96 to 99 atoms): 42 to 55 s each on 16 vCPUs (AMD EPYC).", "RPBE single point on a slab, with a search for lower electronic states, 2 runs (96 to 99 atoms): 25 to 86 s each on 16 vCPUs (AMD EPYC, Intel Xeon).", "rev-vdW-DF2 force constants of an adsorbate by finite differences in the DFT code (99 atoms): 1,570 s on 16 vCPUs (Intel Xeon)."]}